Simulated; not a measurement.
{"material": "amorphous Ta₅₅Ge₂₅Si₁₄Nb₆ oxide", "family": "optical oxide films and glasses", "design": {"base": "Ta", "second": "Ge", "second_percent": 25, "third": "Si", "third_percent": 14, "fourth": "Nb", "fourth_percent": 6}, "nominal_atomic_percent": {"Ge": 7.56, "Nb": 1.82, "O": 69.74, "Si": 4.24, "Ta": 16.64}, "method": "The learned potential PET-MAD-S 1.6 cooled 6 melts of about 98 atoms (starting temperature 4000 to 4400 K) at 87 to 97 K/ps, with its pressure corrected to DFT's, to 45% of their starting temperature, and then to 300 K in a few ps. r²SCAN+rVV10 then relaxed each glass's atoms and volume at 0 K. Springs kept the hot anions from pairing. So fast a quench leaves more disorder than a real glass has, and the composition may really crystallise or unmix. VASP then calculated the cells in r²SCAN+rVV10 at one k-point, without spin. A cell counts as relaxed if no force is over 0.15 eV/Å. A learned potential proposes how the ions follow a strain or a field, and directions in which it slides are pinned. That can leave one cell's modulus a fifth too high. The moduli are Voigt's averages, an upper bound. Neighbours are counted within 1.32 times the cation's usual distance to its three nearest anions, and their means are over the cations. The mean bond length averages each kind of bond's median. The formation energy is from the elements' crystals and molecules, whose runs had their own cutoff and k-meshes, with no correction. The electrons' responses are plain r²SCAN's. The spectrum is of independent electrons on a finer mesh, with the empty bands raised by HSE06's shift. Tauc's line is fitted where α is 30,000 to 200,000 per cm, and no gap is given where it ends well below the cells' lowest transitions. The index is at 633 nm, from ε∞ in a finite field, with that spectrum's dispersion.", "check_against_measurements": {"summary": "Against measurements on dense films and bulk glasses of oxides and oxynitrides, this method's mean error, and its root-mean-square error in a change, were: density 1% low and 5% (45 cases); Young's modulus 18% low and 21% (29 cases); index 1% high and 3% (34 cases); dielectric constant κ 3% low and 37% (76 cases); Tauc gap 13% low and 23% (31 cases, and 1 with no value). Over amorphous materials of all sorts, they were 1% high and 2% for 50 bond lengths, and 1% high and 13% for 53 coordination numbers. No formation energy or thermal conductivity was compared.", "properties": {"density": {"bar": "met", "least_change_taken_as_resolved": "12%"}, "Young's modulus": {"bar": "missed, with an error in a change of 21% (23% among films), against a bar of 11% and 64% for predicting no change", "least_change_taken_as_resolved": "26%"}, "refractive index": {"bar": "missed, with an error in a change of 4.1% among films, against a bar of 3.5% and 19% for predicting no change", "least_change_taken_as_resolved": "7%"}, "dielectric constant κ": {"bar": "missed, with an error in a change of 37% (45% among films), against a bar of 15% and 90% for predicting no change", "least_change_taken_as_resolved": "57%"}, "Tauc gap": {"bar": "missed, with an error in a change of 23%, against a bar of 9% and 39% for predicting no change", "least_change_taken_as_resolved": "26%"}, "mean bond length": {"bar": "missed, with an error in a change of 2.7% among films, against a bar of 2% and 22% for predicting no change", "least_change_taken_as_resolved": "4%"}, "mean coordination number": {"bar": "missed, with an error in a change of 13% (15% among films), against a bar of 10% and 69% for predicting no change", "least_change_taken_as_resolved": "17%"}}}, "density_g_per_cm3": {"mean": 5.729, "standard_error": 0.054, "cells": 6}, "youngs_modulus_gpa": {"mean": 78.181, "standard_error": 1.984, "cells": 6}, "refractive_index": {"mean": 1.919, "standard_error": 0.011, "cells": 4}, "static_dielectric_constant": {"mean": 12.563, "standard_error": 0.288, "cells": 4}, "tauc_gap_ev": {"mean": 4.847, "standard_error": 0.054, "cells": 4}, "mean_coordination": {"mean": 5.017, "standard_error": 0.048, "cells": 6}, "mean_bond_length_angstrom": {"mean": 1.871, "standard_error": 0.003, "cells": 6}, "formation_energy_ev_per_atom": {"mean": -2.698, "standard_error": 0.007, "cells": 6}, "reuss_lower_bound_on_youngs_modulus_gpa": 69.855, "neighbours": {"Ge": {"O": {"number": 4.205, "median_distance_angstrom": 1.757}}, "Nb": {"O": {"number": 5.636, "median_distance_angstrom": 1.951}}, "O": {"Ge": {"number": 0.453, "median_distance_angstrom": 1.757}, "Nb": {"number": 0.152, "median_distance_angstrom": 1.951}, "Si": {"number": 0.245, "median_distance_angstrom": 1.623}, "Ta": {"number": 1.326, "median_distance_angstrom": 1.947}}, "Si": {"O": {"number": 4.0, "median_distance_angstrom": 1.623}}, "Ta": {"O": {"number": 5.577, "median_distance_angstrom": 1.947}}}, "spectrum": {"note": "Near and below the gap it includes the defect states that so fast a quench leaves.", "photon_energy_ev": [3.8, 4.3, 4.8, 5.3, 5.8, 6.3, 6.8, 7.3, 7.8], "epsilon_2": [0.0, 0.0, 0.036, 0.467, 1.857, 3.445, 4.271, 4.253, 3.827]}, "notes_on_the_results": {"remarks": ["HSE06's highest filled and lowest empty levels at Γ, which may be a defect's, lie 4.74, 4.85, 4.92, 4.86 eV apart in the cells. It puts the six levels on each side of the gap 1.11 eV further apart, on average, than r²SCAN does.", "Tauc's line is fitted to the cells' mean r²SCAN spectrum of independent electrons, raised by that much, where α is 30,000 to 200,000 cm⁻¹. α first reaches 10,000 cm⁻¹ at 4.95 eV and 100,000 cm⁻¹ at 5.50 eV.", "The cells' own indices are 1.944, 1.928, 1.898, 1.903, and those cells' mean density is 5.730 g/cm³."]}, "run_times": ["melt and quench on the learned potential PET-MAD-S 1.6 (with VASP's single points, to correct its pressure), 6 runs (96 to 99 atoms): 5,624 to 8,485 s each on 4 vCPUs (AMD EPYC).", "r²SCAN+rVV10 relaxation in VASP, 6 runs (96 to 99 atoms): 515 to 1,199 s each on 16 vCPUs (AMD EPYC, Intel Xeon).", "r²SCAN response to a field in VASP, 4 runs (96 to 99 atoms): 1,804 to 4,428 s each on 16 vCPUs (AMD EPYC).", "r²SCAN response to a field in VASP (again, by damped steps, as the Born charges had missed their sum rule) (99 atoms): 5,505 s on 16 vCPUs (AMD EPYC).", "r²SCAN+rVV10 force constants in VASP, 4 runs (96 to 99 atoms): 980 to 1,728 s each on 16 vCPUs (AMD EPYC).", "r²SCAN+rVV10 elastic constants in VASP, 6 runs (96 to 99 atoms): 1,131 to 2,653 s each on 16 vCPUs (AMD EPYC, Intel Xeon).", "HSE06 levels in VASP, 4 runs (96 to 99 atoms): 192 to 379 s each on 16 vCPUs (AMD EPYC, Intel Xeon).", "r²SCAN optical spectrum in VASP, 4 runs (96 to 99 atoms): 574 to 1,180 s each on 16 vCPUs (AMD EPYC)."]}